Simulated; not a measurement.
{"formula": "Zr4IrCu", "space_group": "Cmmm", "property": "Bader charges", "method": {"name": "r²SCAN, with Bader's analysis of the density", "program": "our DFT code", "known_error": "In our tests on over 100 crystals, our DFT code's and VASP's mean charges of an element differed by 0.01 e in the median, and by about 0.3 e at most, in perchlorates, where our DFT code's match a calculation with all the electrons."}, "notes": ["A Bader charge is not an oxidation state: in a salt it's usually smaller, and in an alloy it also counts how the atoms share the space.", "Our own script averages the atoms' charges, and gives any maximum of the density on a bond between two like atoms of a non-metal or metalloid to those atoms.", "Electrons between the atoms, as in an electride, count as an atom's unless the density has a maximum there.", "The values leave out spin–orbit coupling."], "caution": "Some of these results are doubtful; see the notes after them.", "structure": {"cell": {"a": 4.65, "b": 10.735, "c": 4.645}, "sites": [["Zr", "4i", 0, 0.3469, 0], ["Zr", "4j", 0, 0.153, 0.5], ["Ir", "2a", 0, 0, 0], ["Cu", "2c", 0.5, 0, 0.5]], "relaxed_in": "r²SCAN", "starting_structure": "a calculated one from the Open Quantum Materials Database"}, "values": {"mean_charges_e": {"Zr": null, "Ir": -2.27, "Cu": -0.97}, "mean_basin_volumes_Å3": {"Zr": 17.2, "Ir": 26.9, "Cu": 18.0}, "electrons_outside_the_atoms_per_formula_unit": null}, "ground_state": {"method": "r²SCAN", "program": "our DFT code", "energy_above_hull_meV_per_atom": 25, "magnetic_order": "none"}, "notes_on_the_results": {"notes": ["The density has maxima away from the nuclei, whose 0.42 electrons per formula unit belong to no atom.", "Some are so faint that a small change of the density could remove them. Zr has +0.91 e with them and about +0.81 without, so its charge is not settled.", "The remaining notes are on the crystal's structure and ground state.", "Another structure of this formula, one from Alexandria in space group I422, lies 5 meV per atom below the crystal."]}, "run_times": {"this_property": ["Our DFT code, r²SCAN single point with Bader charges (6 atoms, 864 k-points): 29 s on 4 vCPUs (Intel Xeon)."]}}